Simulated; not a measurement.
{"formula": "BaNb2O6", "space_group": "C222_1", "property": "pair of antisites", "of": {"defect": "Ba and Nb on each other's sites", "charge": 0}, "method": {"name": "r²SCAN supercell, relaxed in a fixed cell", "program": "dft", "known_error": "It wasn't checked against measurement; in seven tests a larger cell changed it by up to 0.34 eV, and may change it by more where the two atoms aren't neighbours or leave their sites."}, "notes": ["Only the neutral defect was calculated, though in a crystal with a gap a charged one may cost less.", "An element's sites are numbered in the order in which the structure lists them.", "The remaining notes are on the crystal's structure and ground state.", "A real form can lie above another if it is made at high pressure or temperature. DFT can also misrank two forms, as r²SCAN puts rutile above anatase, and hcp Co above bcc.", "In a wide-gap oxide of Ti, V, Nb, Ta, Mo or W, the gap in r²SCAN is typically 0 to 15% below the measured edge of absorption, by our tests."], "values": {"energy_to_exchange_two_nearby_atoms_eV": null}, "structure": {"cell": {"a": 7.821, "b": 12.28, "c": 10.34}, "sites": [["Ba", "4b", 0, 0.0735, 0.25], ["Ba", "4b", 0, 0.6304, 0.25], ["Nb", "8c", 0.2284, 0.3617, 0.0722], ["Nb", "8c", 0.2318, 0.1431, 0.9228], ["O", "4a", 0.1979, 0, 0], ["O", "4a", 0.8089, 0, 0], ["O", "8c", -0.0003, 0.3799, 0.4649], ["O", "8c", -0.0021, 0.1589, 0.6146], ["O", "8c", 0.2197, 0.201, 0.3914], ["O", "8c", 0.2147, 0.4189, 0.25], ["O", "8c", 0.2191, 0.2035, 0.1078]], "relaxed_in": "r²SCAN", "starting_structure": "a measured one from the Crystallography Open Database"}, "ground_state": {"method": "r²SCAN", "program": "dft", "energy_above_hull_meV_per_atom": 7, "magnetic_order": "none"}, "notes_on_the_results": {"notes": ["Its energy isn't settled. The crystal itself has a lower form, into which the defect lets it relax. With both atoms back on their own sites, the supercell of 108 atoms relaxes to 5 meV per atom under the crystal, or 0.52 eV in all. There Nb has moved furthest, by 0.36 Å, and to within 0.1 Å the space group is C2/c. In a supercell of 108 atoms that repeats every 10.3 Å, the calculation gave 3.80 eV for the exchange of Ba2–Nb1 (3.78 Å). The swap is set against the supercell relaxed without it, which lies 0.52 eV under the undistorted crystal. A lone swap's energy in this crystal may be very different, so nothing here counts as a value. A learned potential (PET-OMat) gave DFT its first guess.", "The remaining notes are on the crystal's structure and ground state.", "The crystal lies 7 meV per atom above another structure of this formula, a measured one (COD 1534920) in space group P2_1/c."]}, "run_times": {"this_property": ["The learned potential PET-OMat, relaxations of a supercell with an antisite pair (108 atoms, 10 defect positions): 3.3 min on 16 vCPUs (Intel Xeon).", "r²SCAN relaxation in a fixed cell, 4 runs (108 atoms, 6 k-points): from 62 s (8 steps) to 2.2 min (10 steps) on 16 vCPUs (AMD EPYC), summing to 6.7 min.", "r²SCAN single point, 10 runs: from 18 s (36 atoms, 48 k-points) to 89 s (108 atoms, 16 k-points) on 16 vCPUs (AMD EPYC), summing to 12 min.", "r²SCAN single point (36 atoms, 18 k-points): 31 s on 4 vCPUs (AMD EPYC).", "Together these used 5.8 vCPU-hours.", "Its runs, timed or not, include those on the perfect crystal."]}}